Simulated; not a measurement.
{"formula": "VNi5Al4", "space_group": "P4/mmm", "property": "magnetocrystalline anisotropy and orbital moments", "method": {"name": "r²SCAN with spin–orbit coupling, in the projected form, by second variation, summed by tetrahedra", "program": "dft", "known_error": "On 20 ferromagnetic metals in our tests, given their measured structures and orders, it had the measured easy direction for 16 and the anisotropy constant within a factor of two for 10, but another order can reverse its sign. r²SCAN has no unique form for spins that can tilt. On 60 random magnets with small cells, in the DFT code but with smearing, older PAW data and coarser k-meshes, the spin–orbit part in its multicollinear form, which we trust less, differed from the projected form's by a median of 21%, and had the other sign for 6. In the projected form, second variation came within 10% of self-consistent runs for 56 of the 58 of those that had both."}, "notes": ["The anisotropy is for 0 K, and includes the dipolar energy. We haven't tested the orbital moments against measurements.", "An element's sites are numbered as they come in the structure.", "The remaining notes are on the crystal's structure and ground state.", "r²SCAN can give a metal moments that are too large, or that the real one lacks, and can choose the wrong order."], "caution": "The crystal's structure or ground state is in some doubt; see the notes after the results.", "structure": {"cell": {"a": 2.833, "c": 14.754}, "sites": [["V", "1a", 0, 0, 0], ["Ni", "1d", 0.5, 0.5, 0.5], ["Ni", "2h", 0.5, 0.5, 0.106], ["Ni", "2h", 0.5, 0.5, 0.3043], ["Al", "2g", 0, 0, 0.2044], ["Al", "2g", 0, 0, 0.4019]], "relaxed_in": "r²SCAN", "starting_structure": "a calculated one from the Alexandria database"}, "values": {"anisotropy_constant_MJ_per_m3": -0.18, "anisotropy_energy_meV_per_magnetic_atom": -0.14, "easy_plane_at_right_angles_to": "c", "direction_is_clear_of_the_k_point_error": true, "orbital_moments_μB": {"spins along c": {"V": -0.001, "Ni2": 0.027}, "spins along a": {"V": -0.004, "Ni2": 0.02}}}, "ground_state": {"method": "r²SCAN", "program": "dft", "energy_above_hull_meV_per_atom": 22, "magnetic_order": "antiferromagnetic", "kind_of_order_is_decided_in_this_method": false}, "notes_on_the_results": {"notes": ["In the calculated order, spins are parallel out to 14.45 Å, and opposed in all of the V–V pairs at 14.75 Å and in all at 15.02 Å. The real crystal's pattern can be another.", "Spin–orbit coupling is added to the collinear state by second variation. In r²SCAN the spin moments within atomic spheres are V ±1.35, Ni2 ±0.44 μB. The magnetic atoms are taken to be those of V.", "The spins lie in the plane at right angles to c. Along c they cost 0.136 meV per magnetic atom more, so K = −0.184 MJ/m³, to within about 0.009 from the k-points and how they are summed.", "In meV per magnetic atom, the energy along a less that along c is made of −0.062 from spin–orbit coupling in second variation with smearing, −0.014 from removing the smearing and −0.060 from the dipolar fields between the atoms (without a sample's shape). Half the change in each element's spin–orbit energy is V −0.019, Ni −0.041, Al +0.000. That splits what two elements cause together equally between them, and would add up to the first part if second order were exact.", "Orbital moments are means over a site's atoms, projected on orthogonalised (Löwdin) atomic orbitals, in second variation, and positive where parallel to the atom's spin.", "The dipolar part is summed over the spin density of the run without spin–orbit coupling. It leaves out each atom's field on itself, taking an atom to be all the points that lie nearest to it.", "In its projected form, r²SCAN sees the spin density only along the direction that is being tested, so a tilt of the spins away from that direction has no exchange field.", "The finest k-mesh has 1,296 points. The directions' energies are summed on it by tetrahedra, which have no smearing but converge more slowly with the k-mesh. The density, the spin and orbital moments and the elements' shares have a Gaussian smearing of 0.1 eV. The PAW data and the cutoff, of 528 eV, are the defaults of the DFT code.", "The remaining notes are on the crystal's structure and ground state.", "The magnetic order is undecided, since the lowest states are too close to rank with confidence."]}, "run_times": {"this_property": ["r²SCAN single point (20 atoms, 162 k-points, spin-polarised): 23 s on 8 vCPUs (Intel Xeon).", "NumPy and SciPy, dipolar sum over the spin density: 9 s on 8 vCPUs (Intel Xeon).", "r²SCAN single point with force-theorem magnetic anisotropy, continued from the converged state, 2 runs (20 atoms, 162 k-points, spin-polarised): 83 s and 4.0 min (1,296-point k-mesh for the non-self-consistent bands) on 8 vCPUs (Intel Xeon).", "Together these used 47 vCPU-minutes."]}}